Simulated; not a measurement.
{"formula": "C6H13Cl2NO2PtS", "space_group": "P-1", "property": "refractive index and optical absorption", "method": {"name": "r²SCAN+rVV10 by independent particles, moved to HSE06's gap, without excitons, local fields, phonons or spin–orbit coupling", "program": "dft", "known_error": "In our tests on three crystals of molecules or rare-gas atoms the refractive index was 6 to 9% too high, partly because their relaxed cells are denser than the measured ones."}, "notes": ["If p, d or f levels of Pt form a band edge, spin–orbit coupling mixes them, which can brighten a weak or forbidden transition, though not one that parity forbids, and can shrink the spread between polarisations.", "If this gap lies between the filled and the empty d levels of Pt, excitations within that shell can absorb light far below it.", "The onsets rest on HSE06's gap, which is too narrow in such crystals, and leave out excitons, which lower a real edge and so take back much of that error, or reverse it. In our two tests, that gap lay 0.3 and 0.4 eV above the measured edge of absorption.", "The remaining notes are on the crystal's structure and ground state.", "In a crystal of molecules, the gap in r²SCAN+rVV10 was typically 35 to 45% narrower than by G₀W₀ in our tests."], "caution": "Some of these results are doubtful; see the notes after them.", "values": {"refractive_index_at_long_wavelengths": 1.76, "electronic_permittivity": 3.11, "refractive_index_at_589_nm": 1.79, "refractive_index_at_589_nm_by_polarisation": {"at 27° from c": 1.72, "at 43° from b": 1.82, "at 42° from a": 1.84}, "birefringence_at_long_wavelengths": 0.101, "birefringence_at_589_nm": 0.115, "abbe_number": 34, "onset_of_direct_absorption_at_1_per_μm_eV": 4.83, "onset_above_band_gap_eV": 0.31, "onset_of_direct_absorption_at_10_per_μm_eV": 5.45, "direct_absorption_at_589_nm_per_μm": 0, "efficiency_of_an_ideal_solar_cell_0.5_μm_thick_by_direct_absorption_percent": 0.0}, "structure": {"cell": {"a": 7.82, "b": 8.356, "c": 10.13, "alpha": 106.86, "beta": 103.22, "gamma": 109.97}, "sites": [["N", "2i", 0.0882, 0.2435, 0.3705], ["H", "2i", 0.0189, 0.7246, 0.679], ["H", "2i", -0.0218, 0.2389, 0.5372], ["H", "2i", 0.1908, 0.5541, 0.3094], ["H", "2i", 0.2087, 0.2383, 0.575], ["H", "2i", 0.216, 0.5625, 0.7194], ["H", "2i", 0.203, 0.0769, 0.0982], ["H", "2i", 0.3151, 0.2998, 0.094], ["H", "2i", 0.3542, 0.7688, 0.5995], ["H", "2i", 0.4413, 0.611, 0.3943], ["H", "2i", 0.391, 0.7825, 0.0624], ["H", "2i", 0.461, 0.1797, 0.1355], ["H", "2i", 0.4644, 0.139, 0.7455], ["H", "2i", 0.4725, 0.3379, 0.8822], ["Pt", "2i", -0.0001, 0.0355, 0.7456], ["C", "2i", 0.1217, 0.3016, 0.53], ["C", "2i", 0.2146, 0.508, 0.608], ["C", "2i", 0.2898, 0.6186, 0.5443], ["C", "2i", 0.2949, 0.5403, 0.394], ["C", "2i", 0.3195, 0.1663, 0.0738], ["C", "2i", 0.4774, 0.2041, 0.8599], ["O", "2i", 0.2621, 0.3492, 0.351], ["O", "2i", 0.2777, 0.8732, 0.8555], ["S", "2i", 0.2718, 0.0549, 0.8832], ["Cl", "2i", 0.0918, 0.3471, 0.8777], ["Cl", "2i", 0.2902, 0.9899, 0.4049]], "relaxed_in": "r²SCAN+rVV10", "starting_structure": "a measured one from the Crystallography Open Database"}, "ground_state": {"method": "r²SCAN+rVV10", "program": "dft", "energy_above_hull_meV_per_atom": 299, "magnetic_order": "none"}, "notes_on_the_results": {"notes": ["Every transition is moved up by 1.14 eV, which makes the least direct gap 4.69 eV, as in HSE06. The band gap in HSE06 is 4.52 eV, and without phonons nothing is absorbed between the two.", "The transition across r²SCAN+rVV10's least direct gap, at Γ, is weak: its Kane energy 2|p|²/m is 0.03 eV, as a mean over polarisations. That is summed over the 2 transitions within about 0.03 eV of the lowest. The first transition at that point whose mean Kane energy is 1 eV or more lies 1.02 eV higher.", "Some polarisation reaches 1 per μm at 4.80 eV, and at 5.03 eV all of them do, a spread of 0.24 eV. The first polarisation lies at 63° from c and the last at 23° from c, 84° apart.", "Up to 12 eV, the mean ε₂, smoothed by 0.1 eV, has peaks of 4.7 at 6.9 eV, 2.5 at 9.7 eV and 3.1 at 11.6 eV.", "Spin–orbit coupling, which is left out, narrows the least direct gap by 0.09 eV, and may move the onsets by as much.", "The remaining notes are on the crystal's structure and ground state.", "Its volume ends 7% smaller than in the measured structure from which it began. The calculation leaves out thermal and zero-point expansion."]}, "run_times": {"this_property": ["HSE06 single point with band energies (52 atoms, 12 k-points, bands at 6 k-points): 38 s on 16 vCPUs (Intel Xeon).", "r²SCAN+rVV10 single point with independent-particle optics (52 atoms, 36 k-points, 233 bands, k·p interpolation between the k-points): 39 s on 16 vCPUs (Intel Xeon).", "r²SCAN+rVV10 single point with independent-particle optics (52 atoms, 36 k-points, 1 k-point for the optics, 91 empty bands): 30 s on 16 vCPUs (Intel Xeon).", "Together these used 29 vCPU-minutes."]}}